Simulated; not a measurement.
{"formula": "Na2Ir(OH)6", "space_group": "P-1", "property": "Bader charges", "method": {"name": "r²SCAN+rVV10, with Bader's analysis of the density", "program": "our DFT code", "known_error": "In our tests on over 100 crystals, our DFT code's and VASP's mean charges of an element differed by 0.01 e in the median, and by about 0.3 e at most, in perchlorates, where our DFT code's match a calculation with all the electrons."}, "notes": ["A Bader charge is not an oxidation state: in a salt it's usually smaller, and in an alloy it also counts how the atoms share the space.", "Our own script averages the atoms' charges, and gives any maximum of the density on a bond between two like atoms of a non-metal or metalloid to those atoms.", "The values leave out spin–orbit coupling.", "The remaining notes are on the crystal's structure and ground state.", "Without a U, the gap in r²SCAN+rVV10 of a compound with moments on an open d shell can be several times too narrow.", "The magnetic orders were compared without spin–orbit coupling, which is strong on Ir, and can change which is lowest.", "r²SCAN+rVV10 can choose the wrong magnetic order, or give one to a crystal that really has none."], "values": {"mean_charges_e": {"Na": 0.88, "Ir": 1.81, "O": -1.16, "H": 0.57}, "mean_basin_volumes_Å3": {"Na": 7.9, "Ir": 12.6, "O": 15.1, "H": 2.4}}, "structure": {"cell": {"a": 5.643, "b": 5.706, "c": 5.725, "alpha": 60.53, "beta": 61.25, "gamma": 60.99}, "sites": [["Na", "2i", 0.3362, 0.3307, 0.3349], ["Ir", "1a", 0, 0, 0], ["O", "2i", 0.0915, 0.3632, 0.7871], ["O", "2i", 0.2076, 0.9185, 0.6259], ["O", "2i", 0.3733, 0.7912, 0.0753], ["H", "2i", 0.1078, 0.8244, 0.6208], ["H", "2i", 0.1738, 0.3811, 0.8895], ["H", "2i", 0.3749, 0.8598, 0.1991]], "relaxed_in": "r²SCAN+rVV10", "starting_structure": "a calculated one from the Open Quantum Materials Database"}, "ground_state": {"method": "r²SCAN+rVV10", "program": "our DFT code", "energy_above_hull_meV_per_atom": 21, "magnetic_order": "antiferromagnetic"}, "notes_on_the_results": {"notes": ["The remaining notes are on the crystal's structure and ground state.", "The crystal's relaxation began in space group R-3 with 15 atoms in the primitive cell, and didn't keep that symmetry."]}, "run_times": {"this_property": ["Our DFT code, r²SCAN+rVV10 single point with Bader charges (30 atoms, 150 k-points, spin-polarised): 49 s on 16 vCPUs (AMD EPYC)."]}}